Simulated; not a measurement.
{"formula": "SrAu2Sn2", "space_group": "P4/nmm", "property": "surface energy and work function", "of": {"face": "(0 0 1)", "termination": "half a plane of Au, with Sn at 1.44 Å beneath it as cut"}, "method": {"name": "r²SCAN on a slab", "program": "dft", "known_error": "In our r²SCAN tests, work functions were 0.2 eV too low on average and up to 0.7 (37 faces of 16 crystals), and five elements' mean surface energies within 21% of measurement; compounds' are untested."}, "notes": ["The surface stress is rough: in our test on one face of a metal, it went from 0.8 to 1.9 N/m with the mesh and the thickness.", "The cut leaves half of one plane on each side, and a face that ends in a whole plane can have very different values.", "The cut breaks 17.9 Au–Sn (2.76 Å), 17.9 Sr–Au (3.58 Å) and 9.0 Au–Au (3.34 Å) bonds per nm², for the two new faces together.", "The slab is bare and stoichiometric. A learned potential (PET-OMat) chose its cut and starting positions, from which r²SCAN relaxed it. A reconstruction may have been missed, and no other thickness was tried.", "The values leave out spin–orbit coupling."], "values": {"surface_energy_J_per_m2": 0.85, "work_function_eV": 4.57, "tensile_surface_stress_averaged_over_directions_N_per_m": 0.8, "outer_atoms_move_out_from_slab_middle_A": {"Au": -0.63}}, "structure": {"origin_choice": 2, "cell": {"a": 4.723, "c": 11.295}, "sites": [["Sr", "2c", 0.25, 0.25, 0.2379], ["Au", "2a", 0.75, 0.25, 0], ["Au", "2c", 0.25, 0.25, 0.6355], ["Sn", "2b", 0.75, 0.25, 0.5], ["Sn", "2c", 0.25, 0.25, 0.8729]], "relaxed_in": "r²SCAN", "starting_structure": "a calculated one from the Materials Project", "slab": {"atoms": 20, "thickness_A": 11.3, "surface_cell": {"a": 6.68, "b": 6.68, "gamma": 90.0}}}, "ground_state": {"method": "r²SCAN", "program": "dft", "energy_above_hull_meV_per_atom": 0, "magnetic_order": "none"}, "notes_on_the_results": {"notes": ["Another cut of this face gives 0.87 J/m², as the mean of its two sides.", "Another cut of this face gives 0.84 J/m², as the mean of its two sides."]}, "run_times": {"this_property": ["The learned potential PET-OMat, first guess at the structure, which DFT may not use (10 atoms): 9 s on 4 vCPUs (AMD EPYC).", "The learned potential PET-OMat, screening and relaxations of candidate slabs, 3 runs (at most 112 atoms): from 57 s (1 face) to 8.0 min (13 faces) on 16 vCPUs, summing to 10 min.", "r²SCAN relaxation in a fixed cell, 5 runs (cell with vacuum): from 22 s (10 atoms, 64 k-points, 4 steps) to 2.0 min (40 atoms, 18 k-points, 10 steps) on 16 vCPUs (AMD EPYC), summing to 4.8 min.", "r²SCAN single point, 6 runs: from 18 s (10 atoms, 840 k-points) to 80 s (40 atoms, 45 k-points, cell with vacuum) on 16 vCPUs (AMD EPYC), summing to 4.3 min.", "r²SCAN single point, 3 runs: from 30 s (10 atoms, 144 k-points, cell with vacuum) to 59 s (10 atoms, 864 k-points) on 4 vCPUs, summing to 2.2 min.", "Together these used 5.3 vCPU-hours.", "These runs were for 5 cuts of its faces together."]}}